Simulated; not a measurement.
{"formula": "Sc3Au", "space_group": "Pnma", "property": "relaxed structure and formation energy", "method": {"name": "r²SCAN", "program": "our DFT code", "known_error": "On alloys and other crystals with few anions or none in our tests, it missed measured formation enthalpies by 0.05 eV per atom and volumes by 1.5% on average. Its competing phases and elements may have used any of our builds. Put on one zero, their energies agreed within 0.13 meV per atom in nine of ten, but about one magnetic run in fifty ended in another state."}, "notes": ["A learned potential took the relaxation's first steps, and DFT finished it. No distortion of lower symmetry was looked for, except any that an order of spins or orbitals brings, so the crystal may be unstable against one.", "The values with spin–orbit coupling rest on a further run, with no atom moved. All the others leave it out. In our tests on six compounds, our DFT code and VASP differed by 0.01 eV per atom on average in the coupling's effect on the formation energy.", "The hull is built from a list of measured and predicted phases of these elements, in the same method. Most of those were relaxed by a learned potential and then loosely by DFT, which in a few left the potential's cell as it was.", "In our tests the cohesive energies of 22 transition metals missed by 0.4 eV per atom on average, and a compound carries its elements' errors in proportion.", "A label such as Sc1 counts that element's sites, in the structure's order.", "The formation energy is relative to hcp Sc (ferromagnetic in r²SCAN, unlike the real metal; the moments lower that metal by about 40 meV per Sc atom) and fcc Au.", "Our list of phases has no other structure of this formula, so none was compared."], "caution": "Some of these results are doubtful; see the notes after them.", "values": {"formation_energy_eV_per_atom": -0.506, "energy_above_hull_meV_per_atom": 30, "cohesive_energy_eV_per_atom": 4.38, "band_gap_eV": 0.0, "states_at_fermi_level_per_eV_per_atom": 0.25, "unenhanced_sommerfeld_coefficient_mJ_per_K2_per_mol_of_atoms": 0.6, "density_g_per_cm3": 6.27, "volume_Å3_per_atom": 21.97, "magnetic_order": "none", "formation_energy_with_spin_orbit_eV_per_atom": -0.536, "band_gap_with_spin_orbit_eV": 0.0, "states_at_fermi_level_with_spin_orbit_per_eV_per_atom": 0.24, "dimensions_of_bonding": 3, "is_polar": false, "nearest_neighbours_Å": {"Sc–Au": 2.66}, "neighbours": {"Sc1": "2 Au at 2.66 and 2.91 Å (110° apart) and 8 Sc at 3.22 to 3.25 Å", "Sc2": "3 Au (1 at 2.76, 1 at 2.87 and 1 at 3.24 Å) and 9 Sc at 3.17 to 3.56 Å", "Au": "8 Sc at 2.66 to 3.24 Å"}, "lowest_mixture_of_other_formulas": [{"formula": "Sc2Au", "space_group": "Pnma", "share_of_atoms": 0.75, "formation_energy_eV_per_atom": -0.715, "structure_is_from": "the Materials Project"}, {"formula": "Sc", "share_of_atoms": 0.25}], "energy_above_that_mixture_meV_per_atom": 30}, "structure": {"cell": {"a": 6.299, "b": 8.869, "c": 6.291}, "sites": [["Sc", "4c", 0.0091, 0.25, 0.0927], ["Sc", "8d", 0.221, 0.0492, 0.721], ["Au", "4c", 0.4585, 0.25, 0.987]], "relaxed_in": "r²SCAN", "before_relaxation": {"source": "a calculated one from the Alexandria database", "space_group": "Pnma", "cell": {"a": 6.29, "b": 8.845, "c": 6.333}, "sites": [["Sc", "4c", 0.0053, 0.25, 0.0878], ["Sc", "8d", 0.2238, 0.0467, 0.7236], ["Au", "4c", 0.4631, 0.25, 0.9901]]}}, "notes_on_the_results": {"notes": ["The states at the Fermi level are averaged over about 0.1 eV. Its bands overlap so little that this average may be what gives it most of them, so they and the Sommerfeld coefficient are only rough.", "The relaxed crystal is itself among the listed phases, one from Alexandria.", "No lower state came from starting with parallel spins.", "It has no gap, as the valence and conduction bands overlap, by at least 0.16 eV.", "With spin–orbit coupling it has no gap, as the valence and conduction bands overlap by at least 0.12 eV. Without it there is none, as they overlap by at least 0.16 eV. The two overlaps come from different k-points, so a change in them needn't all be the coupling's."]}, "run_times": {"relaxation_and_ground_state": ["The learned potential PET-MAD, first guess at the structure, which DFT may not use (16 atoms): 13 s on 4 vCPUs (AMD EPYC).", "Our DFT code, r²SCAN single point, 2 runs (16 atoms): 17 s (96 k-points, light settings) and 28 s (36 k-points, spin-polarised) on 4 vCPUs (AMD EPYC).", "Our DFT code, r²SCAN single point, 3 runs (16 atoms): from 13 s (96 k-points, spin-polarised, light settings) to 18 s (240 k-points) on 16 vCPUs, summing to 48 s.", "Our DFT code, r²SCAN relaxation, 2 runs (16 atoms): 12 s (120 k-points, 3 steps) and 16 s (72 k-points, 6 steps) on 16 vCPUs (AMD EPYC).", "Our DFT code, r²SCAN single point with band energies, 4 runs (16 atoms, 150 k-points): from 12 s (bands at 11 k-points) to 35 s (bands at 368 k-points) on 16 vCPUs (AMD EPYC), summing to 84 s.", "Our DFT code, r²SCAN single point with density of states (16 atoms, 64 k-points, 512-point k-mesh for the density of states): 12 s on 16 vCPUs (AMD EPYC).", "Our DFT code, r²SCAN+SOC single point with density of states (16 atoms, 64 k-points, 512-point k-mesh for the density of states): 69 s on 16 vCPUs (AMD EPYC).", "Our DFT code, r²SCAN+SOC single point with band energies (16 atoms, 64 k-points, bands at 16 k-points): 52 s on 16 vCPUs (Intel Xeon).", "Together these used 82 vCPU-minutes."]}}